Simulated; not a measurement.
{"formula": "Cs3LiNp3S8", "space_group": "R-3m", "property": "a calculation that gave no result", "of": {"calculation": "a calculation of field gradients", "settings": {"element": "Li", "spin_orbit": false}}, "method": {"name": "a calculation of field gradients, for the crystal as relaxed in r²SCAN+rVV10", "program": "dft"}, "notes": ["The remaining notes are on the crystal's structure and ground state.", "A partly filled 5f shell has several states in r²SCAN, and a calculation can end in one that is up to 0.1 eV per atom above the lowest, with another gap and another ranking of the magnetic orders.", "The ground state's moments on neptunium are the spins alone, without the orbital moments that spin–orbit coupling brings. The real moments on neptunium, and their order, may be quite different, or they may vanish.", "r²SCAN puts the filled 5f levels of neptunium too high and the empty ones too low, so the real gap may be much wider than r²SCAN's.", "r²SCAN+rVV10 can choose the wrong magnetic order, or give one to a crystal that really has none."], "structure": {"cell": {"a": 8.057, "c": 24.097}, "sites": [["Cs", "9d", 0.5, 0, 0.5], ["Li", "3a", 0, 0, 0], ["Np", "9e", 0.5, 0, 0], ["S", "6c", 0, 0, 0.2715], ["S", "18h", 0.1603, 0.8397, 0.6082]], "relaxed_in": "r²SCAN+rVV10", "starting_structure": "a calculated one from the Alexandria database"}, "ground_state": {"method": "r²SCAN+rVV10", "program": "dft", "energy_above_hull_meV_per_atom": 37, "magnetic_order": "antiferromagnetic"}, "notes_on_the_results": {"notes": ["The electrons settled in another state when they were calculated again."]}, "run_times": {"this_calculation": ["r²SCAN+rVV10 single point with electric field gradients, 3 runs (30 atoms, 48 k-points, spin-polarised): 6.8 to 15 min each on 16 vCPUs, summing to 32 min."]}}